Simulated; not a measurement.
{"formula": "Ni(H3PO4)2(H2PO4)2", "space_group": "P-1", "property": "magnetic ground state among collinear orders", "method": {"name": "r²SCAN+U+rVV10 (U = 2.4 eV on Ni)", "program": "dft", "known_error": "On oxides and halides with a U in our tests, it told rightly whether a magnet has a net moment or is an antiferromagnet in 158 of 184, missed measured ordered moments by 0.3 μB on average, and gave an order to 10 of 11 that really have none. Its competing phases and elements may have used any of our builds. Put on one zero, their energies agreed within 0.13 meV per atom in nine of ten, but about one magnetic run in fifty ended in another state."}, "notes": ["The moments are spins alone, and a site's is that within a sphere whose radius is about 0.4 of its atom's shortest bond.", "In our tests on oxides of divalent Mn or Ni, the gap in r²SCAN with a U was mostly too narrow, by up to 1.8 eV."], "caution": "Some of these results are doubtful; see the notes after them.", "values": {"magnetic_order": "ferromagnetic", "kind_of_order_is_decided_in_this_method": false, "net_moment_μB_per_formula_unit": 2.0, "magnetisation_T": 0.081, "site_moments_μB": {"Ni": 1.75}, "list_of_orders": [{"order": "spins opposed in none of the Ni–Ni pairs at 5.20 Å, all at 7.10 Å and all at 7.97 Å", "energy_meV_per_magnetic_atom": 0.0}, {"order": "spins opposed in none of the Ni–Ni pairs at 5.20 Å, all at 7.10 Å and none at 7.97 Å", "energy_meV_per_magnetic_atom": 0.0}, {"order": "spins opposed in none of the Ni–Ni pairs at 5.20 Å, none at 7.10 Å and all at 7.97 Å", "energy_meV_per_magnetic_atom": 0.0}, {"order": "parallel spins", "energy_meV_per_magnetic_atom": 0}, {"order": "spins opposed in all of the Ni–Ni pairs at 5.20 Å, all at 7.10 Å and none at 7.97 Å", "energy_meV_per_magnetic_atom": 0.3}]}, "structure": {"cell": {"a": 5.201, "b": 7.097, "c": 7.968, "alpha": 100.37, "beta": 97.33, "gamma": 92.69}, "sites": [["Ni", "1a", 0, 0, 0], ["H", "2i", 0.011, 0.6338, 0.7633], ["H", "2i", 0.2265, 0.1325, 0.5741], ["H", "2i", 0.3505, 0.3187, 0.9621], ["H", "2i", 0.3645, 0.9107, 0.2643], ["H", "2i", 0.4023, 0.423, 0.3568], ["P", "2i", 0.0498, 0.3241, 0.752], ["P", "2i", 0.4316, 0.8281, 0.7712], ["O", "2i", 0.0991, 0.4971, 0.2718], ["O", "2i", 0.1034, 0.2326, 0.5667], ["O", "2i", 0.1056, 0.8158, 0.1715], ["O", "2i", 0.1579, 0.8191, 0.8177], ["O", "2i", 0.3116, 0.3952, 0.8681], ["O", "2i", 0.3499, 0.1636, 0.0818], ["O", "2i", 0.442, 0.6483, 0.6263], ["O", "2i", 0.4662, 0.0096, 0.6862]], "relaxed_in": "r²SCAN+U+rVV10 (U = 2.4 eV on Ni)", "starting_structure": "a guess, made by putting other elements into another crystal's structure, and relaxing or resizing it with learned potentials"}, "ground_state": {"method": "r²SCAN+U+rVV10", "program": "dft", "energy_above_hull_meV_per_atom": 0}, "notes_on_the_results": {"notes": ["By their coarse meshes of k-points, the list's energies can be several meV off.", "The lowest orders that were compared lie within 1 meV per magnetic atom of each other, so in this method the crystal would order only below about 10 K, if at all, unless other pairs of spins couple more strongly.", "The magnetic order is undecided, since the lowest states are too close to rank with confidence. One of them has opposed spins and no net moment, and the values are for another.", "This is the lowest state found from nine collinear starts. The list's distances and energies, per Ni, are from rougher runs with fewer k-points, on the structure relaxed from parallel spins. With the full k-points, and relaxed only where that promised a gain, the best other state lies within 0.1 meV per Ni of it. The list leaves out further states, from +0.3 up."]}}